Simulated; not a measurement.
{"property": "capture of carriers at a defect's level", "host": "β-Ga₂O₃", "formula": "Ga2O3", "space_group": "C2/m", "defect": "Al on a site of Ga next to C on a site of O", "symbol": "Al_Ga–C_O", "level": "(-1/-2)", "lies_on": "site 2 of Ga's 2 kinds (6 O at a mean 2.00 Å in the crystal) and site 2 of O's 3 kinds (4 Ga at a mean 2.01 Å in the crystal)", "method": "Every value is calculated by DFT, and not measured, in our plane-wave PAW DFT code. Each is under its method's name: the screened hybrid HSE06; DD-r²SCAN, which is r²SCAN with a share of 1/ε∞ = 0.265 of unscreened exact exchange; the middle-range hybrid HISS; or plain r²SCAN, whose gap is too narrow. The cell has 170 sites, on r²SCAN's lattice, with one mean-value k-point and smooth cutoffs centred on 510 eV (HSE06 and HISS) and 540 eV (DD-r²SCAN and r²SCAN). Each charge's start came from a search of many sites, shapes and spins in r²SCAN and HSE06, on an earlier build. HSE06 relaxed those starts. To find two states that a downhill path joins, one charge's structure is then given the other charge and relaxed. Each method relaxed both states at those spins, and followed each along the line through the minima, with closed shells kept unpolarised. Lower electronic states were searched for at both minima's structures, and not at the other points. The points take a looser SCF tolerance than the default, which moved a test's energy by under 0.2 meV. Where the carrier leaves its orbital on the defect, the difference of the two curves is extended as a straight line. Levels have Kumagai and Oba's correction (Phys. Rev. B 89, 195205), and count from that method's own band edges. The ions beyond the cell are added, as a second vibration that a point charge displaces, to the relaxation energies, Huang–Rhys factors, light, barriers and cross-sections. Cross-sections follow Alkauskas, Yan and Van de Walle (Phys. Rev. B 90, 075202), on each method's anharmonic curves. All take HSE06's electron–phonon coupling with the bands within 26 meV of the edge, uncorrected for the cell's charge, and a point charge's Sommerfeld factor at HSE06's harmonic mean mass. That analysis is by our own code. There is no spin–orbit coupling, dispersion term, vibrational entropy or narrowing of the gap by vibrations.", "lab_check": {"result": "This kind missed most of the marks that were set before it was compared with measurements. Only its levels passed. The figures are HSE06's, mostly for Si, Ge and GaN, and no gate oxide or silicon nitride was checked.", "levels": "Passed in HSE06 and DD-r²SCAN, and missed in the other two. 55 of 57 were found, and missed by 0.13 eV on average (10% of the gap), and by up to 0.67. DD-r²SCAN's missed by 0.13, HISS's by 0.18 and r²SCAN's by 0.28. Differences within a host missed by 0.14 eV, which is 90% of their mean size, though those over 0.2 eV had the right sign in 93% of pairs. The only three in oxides (Ga₂O₃ and ZnO) were all about 0.4 eV too shallow (34 to 71% of their depth). HSE06's gaps of GaN and AlN are 8% too narrow, and the other hybrids' 5 to 16% too wide. Oxides' gaps may be further off.", "relaxation_energies": "Missed. 20 were too large by 0.17 eV on average (53% of the measured mean), as an offset and not a factor, and the other hybrids' were larger still. In GaN about 0.07 eV of that comes from how the measured ones are defined. Changes within a host were good to 28%, and those over 0.1 eV had the right sign in 96% of pairs. Ten phonon energies were 37% too low, largely as they leave out the ions beyond the cell.", "light": "Missed. All 16 energies were too low, by 0.45 eV on average (17%; DD-r²SCAN's missed by 12% and HISS's by 11%) and by up to 1.3 in ZnO, though changes over 0.2 eV within a host all had the right sign. Ten widths in GaN were within 11% on average, but their order was unreliable.", "cross_sections": "Missed badly. 30 of 44 got a value. The 16 that release under three times their relaxation energy were off by a median factor of 10, and by up to 10⁵. The other 14 were off by a median factor of about 6,000, and by up to 10¹⁰ or more, nearly all too low, as were all 7 at attractive centres.", "barriers": "Missed. The cross-sections' own had a value for only 11, which missed by 0.02 eV on average, or as much as their size. Of the 16 classical barriers on the curves, 8 were under 0.1 eV, and the rest were 0.12 to 2.3 eV. So a high barrier or a small cross-section here doesn't show that the real capture is slow."}, "known_error": "A random sample, of 69 levels of 25 defects, was repeated in HSE06 in a cell about twice as large, at one k-point. In gaps over 2 eV the levels moved by 0.3% of the gap on average, the relaxation energies by 1.5% of their mean and the barriers by 5% of theirs. In narrower gaps those were 1.3%, 7% and 27%, the last mostly in a few cases. Cross-sections typically moved under twofold, but at worst by over 10⁵ (in Ge). By the later, fuller set of those repeats, about one in nine distances between the minima, and one in seven Huang–Rhys factors, moved by 10% or more. Searching 26 crossings in all coordinates changed their barriers by about 20% of their mean, and lowered 5 by over 0.1 eV. In a small cell, VASP's HSE06 repeated 172 sums of the two relaxation energies to 0.3% of their mean in the wider gaps, and to 0.5% in the narrower. In one more it ended in another electronic state, and was 55% higher. A barrier that rests on an extended curve is rough. Searching 61 defects again, with three times the random moves, found a lower state at 7 of their 183 stable charges (4%).", "definitions": "Q is the mass-weighted distance along the straight line from the higher charge's minimum (x = 0) to the lower's (x = 1). A charge's relaxation energy is its energy at the other's structure above its own minimum. Its phonon energy is from the cell's curvature along Q about that minimum, and its Huang–Rhys factor counts the phonons in its relaxation. A barrier on the curves is the least classical energy at which the two states meet, with the carrier at its band's edge. Tunnelling or a crossing off the line can make a real activation energy far lower, and a repulsive centre's field adds to it. Marcus's is (released − λ)²/4λ, for the mean relaxation energy λ, where the two are within twofold. A capture is inverted if it releases more than the final charge's relaxation energy. Light's energies are vertical ones, between the level and that band's edge. They're given where they lie in the gap and both charges keep the carrier on the defect, and don't show that it glows. A width is at half height, for a Gaussian. It takes one vibration along the line for all those in the cell, and so is narrower than they would give wherever soft and stiff ones both take part. A cross-section is for direct capture by many phonons alone, into one final structure, and is the coefficient over √(3kT/m), with the density-of-states mass. It leaves out capture through excited or hydrogen-like states, other vibrations, Auger capture and light, so a real one can be far larger. The carrier is taken to be in its band, though many oxides trap holes by themselves. A host's atom between the sites, with an empty site beside it, has sometimes just swung aside by about 1 Å, with its bonds whole. A small v is a vacancy.", "notes_with_values_in_HSE06_unless_they_name_another_method": ["In this host HSE06 traps a hole with no defect, about 0.24 eV from its band's edge. So a defect binds one only by as much as its level is deeper than that.", "Some of these results are doubtful; see the notes after them."], "band_gap_eV": {"HSE06": 4.21, "DD-r²SCAN": 5.54, "HISS": 5.39, "r²SCAN": 3.02}, "level_above_valence_band_eV": {"HSE06": 3.58, "DD-r²SCAN": 4.45, "HISS": 4.34, "r²SCAN": 2.8}, "distance_between_the_minima_u½Å": {"HSE06": 2.01, "DD-r²SCAN": 2.06, "HISS": 2.07, "r²SCAN": 1.98}, "longest_move_of_an_atom_Å": {"HSE06": 0.16, "DD-r²SCAN": 0.18, "HISS": 0.18, "r²SCAN": 0.16}, "part_of_each_relaxation_energy_from_ions_beyond_the_cell_eV": 0.3, "states": [{"charge": -1, "net_spin_μB": 1, "structure_in_HSE06": "One C lies on a 4-fold site of O, with 3 Ga at 1.89 to 1.99 Å and 1 Al at 2.26 Å. One Al lies on a 6-fold site of Ga, with 5 O at 1.85 to 2.06 Å and 1 C at 2.26 Å. Those two atoms are 2.26 Å apart.", "relaxation_energy_eV": {"HSE06": 1.11, "DD-r²SCAN": 1.2, "HISS": 1.24, "r²SCAN": 1.04}, "phonon_energy_meV": {"HSE06": 40, "DD-r²SCAN": 41, "HISS": 42, "r²SCAN": 39}, "Huang_Rhys_factor": {"HSE06": 24.0, "DD-r²SCAN": 26.0, "HISS": 26.0, "r²SCAN": 23.0}}, {"charge": -2, "net_spin_μB": 0, "structure_in_HSE06": "One C lies on a 4-fold site of O, with 3 Ga at 1.86 to 1.94 Å and 1 Al at 1.98 Å. One Al lies on a 6-fold site of Ga, with 5 O at 1.92 to 2.14 Å and 1 C at 1.98 Å. Those two atoms are 1.98 Å apart.", "relaxation_energy_eV": {"HSE06": 1.19, "DD-r²SCAN": 1.3, "HISS": 1.35, "r²SCAN": 1.1}, "phonon_energy_meV": {"HSE06": 47, "DD-r²SCAN": 49, "HISS": 50, "r²SCAN": 45}, "Huang_Rhys_factor": {"HSE06": 23.0, "DD-r²SCAN": 24.0, "HISS": 25.0, "r²SCAN": 22.0}}], "electron_capture": {"reaction": "Al_Ga–C_O(-1) + e⁻ → Al_Ga–C_O(-2)", "centre": "repulsive", "energy_released_eV": {"HSE06": 0.63, "DD-r²SCAN": 1.09, "HISS": 1.05, "r²SCAN": 0.22}, "barrier_on_the_curves_eV": {"HSE06": 0.07, "DD-r²SCAN": 0.01, "HISS": 0.02}, "Marcus's_barrier_eV": {"HSE06": 0.06, "DD-r²SCAN": 0.01, "HISS": 0.01, "r²SCAN": 0.17}, "absorbed_light_that_frees_the_carrier_eV": {"HSE06": 1.74, "DD-r²SCAN": 2.29, "HISS": 2.29, "r²SCAN": 1.26}, "doubts_on_the_cross_section": "With the coupling at Al_Ga–C_O(-1) instead, HSE06 gives 1.7e-17 cm².", "direct_multiphonon_cross_section_at_300_K_cm²": {"HSE06": 1.2e-18, "DD-r²SCAN": 1.1e-17, "HISS": 7.9e-18, "r²SCAN": 1.7e-20}, "its_range_among_the_hybrids_in_decades": 1.0, "in_HSE06": {"coupling_eV_per_u½Å": 0.011, "coupling_taken_at": "Al_Ga–C_O(-2)", "Sommerfeld_factor_at_300_K": 0.029, "coefficient_at_300_K_cm³_per_s": 2.8e-11, "cross_section_cm²": {"150 K": 2.7e-19, "450 K": 2.6e-18}, "its_activation_energy_near_300_K_eV": 0.05}}, "hole_capture": {"reaction": "Al_Ga–C_O(-2) + h⁺ → Al_Ga–C_O(-1)", "centre": "attractive", "energy_released_eV": {"HSE06": 3.58, "DD-r²SCAN": 4.45, "HISS": 4.34, "r²SCAN": 2.8}, "barrier_rests_on_an_extended_curve_in": "HSE06, DD-r²SCAN, HISS and r²SCAN", "barrier_on_the_curves_eV": {"DD-r²SCAN": "over 2.5", "HISS": "over 2.5"}, "Marcus's_barrier_eV": {"HSE06": 1.28, "DD-r²SCAN": 2.06, "HISS": 1.79, "r²SCAN": 0.7}, "emitted_light_eV": {"HSE06": 2.47, "DD-r²SCAN": 3.25, "HISS": 3.1, "r²SCAN": 1.76}, "its_width_at_0_K_eV": {"HSE06": 0.55, "DD-r²SCAN": 0.57, "HISS": 0.58, "r²SCAN": 0.52}, "doubts_on_the_cross_section": "In HSE06 the capture releases over three times its relaxation energy, where one vibration gives far too little, and other routes usually take over. An attractive centre often captures much faster through its hydrogen-like states.", "direct_multiphonon_cross_section_at_300_K_cm²": {"HSE06": "under 1e-24", "DD-r²SCAN": "under 1e-24", "HISS": "under 1e-24", "r²SCAN": 1.2e-20}, "in_HSE06": {"coupling_eV_per_u½Å": 0.019, "coupling_taken_at": "Al_Ga–C_O(-1)", "Sommerfeld_factor_at_300_K": 56.0}}, "agreement_between_methods": {"the_level_lies": {"in the gap's upper half": "HSE06, DD-r²SCAN, HISS and r²SCAN"}, "the_lower_barrier_on_the_curves_is": {"the electron's": "HSE06, DD-r²SCAN, HISS and r²SCAN"}, "the_electron's_capture_is": {"not inverted": "HSE06, DD-r²SCAN, HISS and r²SCAN"}, "the_hole's_capture_is": {"inverted": "HSE06, DD-r²SCAN, HISS and r²SCAN"}, "range_of_λ_among_the_hybrids_as_percent_of_its_mean": 12}, "atoms_in_HSE06": {"orbital_that_takes_the_carrier": "By Löwdin's projections at x = 0.5 and one k-point, which can make like atoms differ, it has 61% on C1 (mostly p) and 8% on Al1 (mostly p), and 1% on the half of the atoms that is furthest from the defect.", "bonds_and_near_distances_that_change_most_Å_from_-1_to_-2": ["C1–Al1 2.258 → 1.984", "O4–Ga2 2.303 → 2.427", "O5–Al1 2.059 → 2.136", "O1–Al1 1.854 → 1.929", "Ga4–O5 2.085 → 2.013", "O4–Ga5 2.025 → 1.967"], "columns": "atom | place at x = 0, in Å from the defect's middle | move to x = 1, in Å | moments at x = 0 and 1, in μB | Bader charges likewise", "nearest_atoms": ["C1 | -0.10 -0.82 0.76 | 0.01 0.13 -0.10 | 0.58 0.00 | -1.44 -1.86", "Al1 | 0.10 0.82 -0.76 | -0.03 -0.07 0.09 | 0.10 0.00 | 2.56 2.55", "O1 | 0.33 2.30 -1.86 | -0.03 -0.02 0.03 | 0.00 0.00 | -1.45 -1.43", "O2 | 0.42 -0.62 -1.91 | 0.04 -0.01 -0.03 | 0.01 0.00 | -1.46 -1.45", "Ga1 | -1.51 -0.75 2.02 | 0.07 0.00 -0.07 | 0.04 0.00 | 1.76 1.70", "O3 | -1.80 0.79 -1.01 | -0.05 0.03 -0.06 | 0.02 0.00 | -1.43 -1.42", "O4 | 1.89 0.92 -0.10 | 0.03 0.09 -0.01 | 0.02 0.00 | -1.45 -1.44", "Ga2 | 1.69 -0.72 1.50 | -0.08 -0.03 0.02 | 0.04 0.00 | 1.86 1.79", "Ga3 | 0.04 -2.16 -0.70 | 0.01 0.03 0.06 | 0.04 0.00 | 1.90 1.83", "O5 | -0.14 2.27 0.68 | 0.00 0.10 0.03 | 0.02 0.00 | -1.41 -1.41", "Ga4 | 0.03 3.82 -0.70 | -0.01 -0.02 0.01 | 0.00 0.00 | 2.05 2.05", "Ga5 | 1.76 2.31 1.37 | 0.00 0.00 -0.01 | 0.00 0.00 | 2.05 2.06"]}, "curves_in_HSE06": {"columns": "x | Q in u½Å | the cell's energy in eV above its own minimum, of Al_Ga–C_O(-1) | of Al_Ga–C_O(-2). Brackets mark a point that the curve leaves out, as one charge's electrons are changing their state there or before it, and a dash one that wasn't obtained.", "points": ["-1.86 | -3.74 | 2.592 | –", "-1.35 | -2.73 | 1.395 | (3.678)", "-0.88 | -1.77 | 0.595 | (2.687)", "-0.42 | -0.84 | 0.136 | 1.693", "0.00 | 0.00 | 0.000 | 0.897", "0.25 | 0.50 | 0.050 | 0.523", "0.50 | 1.01 | 0.201 | 0.242", "0.75 | 1.51 | 0.456 | 0.063", "1.00 | 2.01 | 0.816 | 0.000", "1.38 | 2.77 | (1.530) | 0.160", "1.72 | 3.46 | (2.378) | 0.627", "2.05 | 4.12 | – | 1.433", "2.37 | 4.76 | – | 2.642"]}, "host_crystal": {"primitive_cell_Å": ["0.0000 3.0398 0.0000", "-1.3888 0.0000 5.6410", "6.1283 -1.5199 0.0022"], "supercell_matrix": [[-2, -2, -1], [-4, 1, 0], [1, -1, -2]], "nearest_image_Å": 12.6, "means_over_directions_in_r²SCAN": {"optical_permittivity": 3.78, "static_permittivity": 11.0, "mean_longitudinal_optical_phonon_meV": 80}, "masses_of_one_band_and_valley_in_HSE06": {"electron": {"density_of_states": 0.27, "harmonic_mean": 0.27}, "hole": {"density_of_states": 3.7, "harmonic_mean": 3.6}}}, "notes_on_the_results": {"notes_with_values_in_HSE06_unless_they_name_another_method": ["This Al_Ga–C_O(-1) lies 0.33 eV above the lowest that was found at that charge, which lies on site 2 of Ga's 2 kinds (6 O at a mean 2.00 Å in the crystal) and site 3 of O's 3 kinds (3 Ga at a mean 1.87 Å in the crystal). The level between the two charges' lowest states, which needs a change of site, is at 3.91 eV from the valence band's edge.", "In the search for starts this pair at -1 and -2 lay above its separated parts at every Fermi level, so there it isn't bound, and would last only while they can't move."]}, "run_times": ["HSE06 relaxation and search for lower electronic states in our DFT code, 4 runs (170 atoms): 23 to 32 s each on one H100.", "HSE06 in our DFT code: both charges' relaxations, the points of both curves, and the searches for lower electronic states (170 atoms): 192 s on one H100.", "HSE06 relaxation of the perfect supercell, and band edges in the primitive cell, in our DFT code (170 atoms): 19 s on one H200.", "HSE06 electron–phonon couplings with the band edges in our DFT code (170 atoms): 169 s on one H100.", "DD-r²SCAN in our DFT code: both charges' relaxations, the points of both curves, and the searches for lower electronic states (170 atoms): 265 s on one H100.", "DD-r²SCAN relaxation of the perfect supercell, and band edges in the primitive cell, in our DFT code (170 atoms): 17 s on one H200.", "HISS in our DFT code: both charges' relaxations, the points of both curves, and the searches for lower electronic states (170 atoms): 259 s on one H100.", "HISS relaxation of the perfect supercell, and band edges in the primitive cell, in our DFT code (170 atoms): 51 s on one H200.", "r²SCAN in our DFT code: both charges' relaxations, the points of both curves, and the searches for lower electronic states (170 atoms): 812 s on 32 vCPUs (Intel Xeon 6975P-C).", "r²SCAN relaxation of the perfect supercell, and band edges in the primitive cell, in our DFT code (170 atoms): 20 s on 32 vCPUs (AMD EPYC)."]}